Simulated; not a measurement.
{"formula": "CoRh9Ir2", "space_group": "P4/mmm", "property": "relaxed structure and formation energy", "method": {"name": "r²SCAN", "program": "dft", "known_error": "On magnetic metals in our tests, it missed measured formation enthalpies by 0.08 eV per atom and volumes by 2% on average. Its competing phases and elements may have used any of our builds. Put on one zero, their energies agreed within 0.13 meV per atom in nine of ten, but about one magnetic run in fifty ended in another state."}, "notes": ["A learned potential took the relaxation's first steps, and DFT finished it. No distortion of lower symmetry was looked for, except any that an order of spins or orbitals brings, so the crystal may be unstable against one.", "The values with spin–orbit coupling rest on a further run, with no atom moved and the spins started along c. All the others leave it out.", "The hull is built from a list of measured and predicted phases of these elements, in the same method. Most of those were relaxed by a learned potential and then loosely by DFT, which in a few left the potential's cell as it was.", "In our tests the cohesive energies of 22 transition metals missed by 0.4 eV per atom on average, and a compound carries its elements' errors in proportion.", "The states at the Fermi level are averaged over about 0.1 eV.", "A label such as Rh1 counts that element's sites, in the structure's order.", "The formation energy is relative to ferromagnetic fcc Co (lower in r²SCAN than its usual form), fcc Rh and fcc Ir.", "Our list of phases has no other structure of this formula, so none was compared.", "r²SCAN puts the magnetic metals Cr, Fe and Co too low in energy beside many of their compounds, so one that has been made can seem unstable, most of all where that element is among its competing phases. In our tests, the formation energies of CoSb, Co₂P, Zr₂Co, HfCo₂, FeGe, FeSi and Cr₃Si lay about 0.1 to 0.2 eV per atom above measured ones, but those of Pt's alloys with Cr or Fe (CrPt₃, FePt, FePt₃ and Fe₃Pt) lay about as far below.", "r²SCAN can give a metal moments that are too large, or that the real one lacks, and can choose the wrong order."], "structure": {"cell": {"a": 3.801, "c": 11.325}, "sites": [["Co", "1a", 0, 0, 0], ["Rh", "1c", 0.5, 0.5, 0], ["Rh", "2e", 0, 0.5, 0.5], ["Rh", "2h", 0.5, 0.5, 0.3337], ["Rh", "4i", 0, 0.5, 0.1631], ["Ir", "2g", 0, 0, 0.3297]], "relaxed_in": "r²SCAN", "before_relaxation": {"source": "a calculated one from the Alexandria database", "space_group": "P4/mmm", "cell": {"a": 3.83, "c": 11.454}, "sites": [["Co", "1a", 0, 0, 0], ["Rh", "1c", 0.5, 0.5, 0], ["Rh", "2e", 0, 0.5, 0.5], ["Rh", "2h", 0.5, 0.5, 0.3328], ["Rh", "4i", 0, 0.5, 0.1631], ["Ir", "2g", 0, 0, 0.3303]]}}, "values": {"formation_energy_eV_per_atom": 0.003, "energy_above_hull_meV_per_atom": 22, "cohesive_energy_eV_per_atom": 5.66, "band_gap_eV": 0.0, "states_at_fermi_level_per_eV_per_atom": 0.99, "unenhanced_sommerfeld_coefficient_mJ_per_K2_per_mol_of_atoms": 2.33, "density_g_per_cm3": 13.9, "volume_Å3_per_atom": 13.64, "magnetic_order": "antiferromagnetic", "kind_of_order_is_decided_in_this_method": true, "net_moment_μB_per_formula_unit": 0.0, "formation_energy_with_spin_orbit_eV_per_atom": -0.003, "band_gap_with_spin_orbit_eV": 0.0, "states_at_fermi_level_with_spin_orbit_per_eV_per_atom": 1.0, "dimensions_of_bonding": 3, "is_polar": false, "nearest_neighbours_Å": {"Co–Rh": 2.65, "Rh–Rh": 2.65, "Rh–Ir": 2.68}, "neighbours": {"Co": "12 Rh (8 at 2.65 and 4 at 2.69 Å) [cuboctahedron]", "Rh1": "8 Rh at 2.65 Å and 4 Co at 2.69 Å [cuboctahedron]", "Rh2": "8 Rh (4 at 2.68 and 4 at 2.69 Å) and 4 Ir at 2.71 Å [cuboctahedron]", "Rh3": "8 Rh (4 at 2.68 and 4 at 2.71 Å) and 4 Ir at 2.69 Å [cuboctahedron]", "Rh4": "2 Co at 2.65 Å, 8 Rh (2 at 2.65, 4 at 2.69 and 2 at 2.71 Å) and 2 Ir at 2.68 Å [cuboctahedron]", "Ir": "12 Rh (4 at 2.68, 4 at 2.69 and 4 at 2.71 Å) [cuboctahedron]"}, "shortest_distances_of_other_pairs_Å": {"Co–Ir": 3.73, "Co–Co": 3.8, "Ir–Ir": 3.8}, "lowest_mixture_of_other_formulas": [{"formula": "Rh4Ir", "space_group": "I4/m", "share_of_atoms": 0.833, "formation_energy_eV_per_atom": -0.018, "structure_is_from": "Alexandria"}, {"formula": "Co7Rh6", "space_group": "R-3m", "share_of_atoms": 0.155, "formation_energy_eV_per_atom": -0.029, "structure_is_from": "our own calculations"}, {"formula": "Rh", "share_of_atoms": 0.012}], "energy_above_that_mixture_meV_per_atom": 22}, "run_times": {"relaxation_and_ground_state": ["The learned potential PET-OMat, first guess at the structure, which DFT may not use (12 atoms): 13 s on 4 vCPUs (AMD EPYC).", "r²SCAN single point, 5 runs (12 atoms): from 13 s (196 k-points, light settings) to 44 s (256 k-points, spin-polarised, light settings) on 4 vCPUs, summing to 2.4 min.", "r²SCAN single point, 9 runs (spin-polarised): from 13 s (24 atoms, 98 k-points, light settings) to 3.0 min (24 atoms, 400 k-points) on 16 vCPUs, summing to 6.3 min.", "r²SCAN relaxation, 4 runs (spin-polarised, 4 steps): from 16 s (12 atoms, 256 k-points) to 82 s (24 atoms, 120 k-points) on 16 vCPUs, summing to 3.3 min.", "r²SCAN single point with band energies (24 atoms, 400 k-points, bands at 77 k-points, spin-polarised): 64 s on 16 vCPUs (AMD EPYC).", "r²SCAN single point with density of states (24 atoms, 98 k-points, 784-point k-mesh for the density of states, spin-polarised): 46 s on 16 vCPUs (AMD EPYC).", "r²SCAN+SOC single point with density of states (24 atoms, 98 k-points, 784-point k-mesh for the density of states): 3.5 min on 16 vCPUs (AMD EPYC).", "Together these used 4.1 vCPU-hours."]}}